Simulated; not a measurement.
{"formula": "Li3PuS4", "space_group": "P2/c", "property": "Bader charges", "method": {"name": "r²SCAN, with Bader's analysis of the density", "program": "our DFT code", "known_error": "In our tests on over 100 crystals, our DFT code's and VASP's mean charges of an element differed by 0.01 e in the median, and by about 0.3 e at most, in perchlorates, where our DFT code's match a calculation with all the electrons."}, "notes": ["Sites are numbered by element in the order of the structure's list, and are given only where an element's atoms differ by 0.05 e or more.", "A Bader charge is not an oxidation state: in a salt it's usually smaller, and in an alloy it also counts how the atoms share the space.", "Our own script averages the atoms' charges, and gives any maximum of the density on a bond between two like atoms of a non-metal or metalloid to those atoms.", "The values leave out spin–orbit coupling.", "The remaining notes are on the crystal's structure and ground state.", "A partly filled 5f shell has several states in r²SCAN, and a calculation can end in one that is up to 0.1 eV per atom above the lowest, with another gap and another ranking of the magnetic orders.", "r²SCAN puts the filled 5f levels of plutonium too high and the empty ones too low, so the real gap may be much wider than r²SCAN's.", "r²SCAN can choose the wrong magnetic order, or give one to a crystal that really has none."], "caution": "The crystal's structure or ground state is in some doubt; see the notes after the results.", "structure": {"cell": {"a": 6.478, "b": 7.5, "c": 6.642, "beta": 110.69}, "sites": [["Li", "2e", 0, 0.1099, 0.25], ["Li", "2e", 0, 0.6424, 0.25], ["Li", "2f", 0.5, 0.8836, 0.25], ["Pu", "2f", 0.5, 0.3616, 0.25], ["S", "4g", 0.2468, 0.1266, 0.0152], ["S", "4g", 0.2591, 0.3859, 0.4991]], "relaxed_in": "r²SCAN", "starting_structure": "a calculated one from the Alexandria database"}, "values": {"mean_charges_e": {"Li": 0.9, "Pu": 1.94, "S": -1.16}, "charges_of_unlike_sites_e": {"S1": -1.21, "S2": -1.12}, "mean_basin_volumes_Å3": {"Li": 3.8, "Pu": 17.4, "S": 30.5}}, "ground_state": {"method": "r²SCAN", "program": "our DFT code", "energy_above_hull_meV_per_atom": 88, "magnetic_order": "antiferromagnetic"}, "notes_on_the_results": {"notes": ["The remaining notes are on the crystal's structure and ground state.", "The ground state's moments on plutonium are the spins alone, without the orbital moments that spin–orbit coupling brings. The real moments on plutonium, and their order, may be quite different, or they may vanish.", "In its magnetic order, a distortion shifts atoms by up to 0.01 Å, which is averaged out in the structure that is given.", "The ground state's band edges weren't searched for again with spin–orbit coupling, so its gap with that may be too wide."]}, "run_times": {"this_property": ["Our DFT code, r²SCAN single point with Bader charges, with its SCF unconverged (64 atoms, 48 k-points, spin-polarised): 33 min on 16 vCPUs (Intel Xeon).", "Our DFT code, r²SCAN single point with Bader charges (64 atoms, 48 k-points, spin-polarised): 48 min on 32 vCPUs (Intel Xeon).", "Together these used 35 vCPU-hours."]}}